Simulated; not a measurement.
{"formula": "NbNi2P2", "space_group": "P-3m1", "property": "electric field gradients and quadrupole couplings", "method": {"name": "r²SCAN", "program": "our DFT code", "known_error": "In our tests on 74 crystals, 83 quadrupole couplings of various elements lay typically 10% from the measured ones, and within 25% four times in five, though small ones can be far off."}, "notes": ["The gradients are for atoms at rest. Vzz is the tensor's principal value of largest size. A coupling is the size of eQVzz/h, for the isotope's tabulated quadrupole moment Q (Stone, IAEA, INDC(NDS)-0833, 2021).", "The gradient at Ni is less sure than the known error says. In our repeats of gradients over 0.3 × 10²¹ V/m² that passed our other checks, our DFT code's and VASP's sizes differed by over a quarter at 17 of 48 sites of Ni and 12 of 44 of Ir, against 4% of all others."], "caution": "Some of these results are doubtful; see the notes after them.", "structure": {"cell": {"a": 3.651, "c": 5.835}, "sites": [["Nb", "1a", 0, 0, 0], ["Ni", "2d", "1/3", "2/3", 0.3521], ["P", "2d", "1/3", "2/3", 0.7379]], "relaxed_in": "r²SCAN", "starting_structure": "a calculated one from the Alexandria database"}, "values": {"sites": {"Nb": {"Vzz_1e21_V_per_m2": -3.58, "asymmetry": 0.0, "Vzz_axis": "along c", "isotope": "93Nb", "quadrupole_coupling_size_MHz": 27.7, "highest_NQR_line_MHz": 4.61}, "Ni": {"Vzz_1e21_V_per_m2": 1.62, "asymmetry": 0.0, "isotope": "61Ni", "quadrupole_coupling_size_MHz": 6.34, "highest_NQR_line_MHz": 3.17}, "P": {"Vzz_1e21_V_per_m2": 1.35, "asymmetry": 0.0}}}, "ground_state": {"method": "r²SCAN", "program": "our DFT code", "energy_above_hull_meV_per_atom": 6, "magnetic_order": "none"}, "notes_on_the_results": {"notes": ["By Löwdin's projections, Nb's d orbitals hold 4.41 electrons, and dxy + dx²−y² − (dxz + dyz)/2 − dz² is +0.02, with z along the axis of Vzz. These counts move charge from anions to cations, so they compare only between sites with like neighbours, and to about 0.03 electron. A positive imbalance makes Vzz more positive, but uneven p orbitals, which aren't counted, often outweigh it.", "At Ni and P, a coarser mesh of k-points may change the gradient by up to a quarter, or by 0.04 × 10²¹ V/m² where it is small."]}, "run_times": {"this_property": ["Our DFT code, r²SCAN single point with electric field gradients (5 atoms, 6,776 k-points): 11 s on 16 vCPUs (AMD EPYC).", "Our DFT code, r²SCAN single point with electric field gradients (5 atoms, 3,179 k-points): 20 s on 4 vCPUs (AMD EPYC).", "Our DFT code, r²SCAN single point (5 atoms, 1,728 k-points): 13 s on 4 vCPUs (AMD EPYC).", "Together these used 5.1 vCPU-minutes."]}}